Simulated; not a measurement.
{"formula": "Ce6TiSi2S14", "space_group": "P3", "property": "electric field gradients and quadrupole couplings", "method": {"name": "r²SCAN", "program": "dft", "known_error": "In our tests on 74 crystals, none a known magnet or with a U, 83 quadrupole couplings lay typically 10% from the measured ones, but small ones can be far off, and in four salts with nearly degenerate d orbitals Fe's Mössbauer splittings were mostly 1.6 to 3 times too large."}, "notes": ["The gradients are for atoms at rest. Vzz is the tensor's principal value of largest size. A coupling is the size of eQVzz/h, for the isotope's tabulated quadrupole moment Q (Stone, IAEA, INDC(NDS)-0833, 2021). A site's number counts its element's sites in the structure's order.", "Spin–orbit coupling is left out, which can move the gradients at and beside Ce. In our tests it moved some heavy elements' by next to nothing, and Bi's in Bi₂Se₃ by over half.", "The gradients are those of the magnetic state, whose order, uneven filling of the orbitals or slight distortion can give a site a gradient or an asymmetry that the structure's symmetry forbids. Where it makes a site's atoms differ, the largest is given. An NQR line leaves out the hyperfine field of that order, which would split it.", "The remaining notes are on the crystal's structure and ground state.", "r²SCAN leaves the 4f electron of trivalent Ce at the Fermi level, which can make an insulator a metal. A partly filled 4f shell has several states in r²SCAN, and a calculation can end in one that is up to 0.1 eV per atom above the lowest.", "Beside the open 4f shell of trivalent Ce, Eu or Yb, the gap in r²SCAN usually opens at the 4f levels, and was 4 to 8 times too narrow in our tests on five oxides.", "r²SCAN can choose the wrong magnetic order, or give one to a crystal that really has none."], "caution": "Some of these results are doubtful; see the notes after them.", "structure": {"cell": {"a": 10.258, "c": 5.771}, "sites": [["Ce", "3d", 0.1254, 0.3564, 0], ["Ce", "3d", 0.3579, 0.2326, 0.5031], ["Ti", "1a", 0, 0, 0.2693], ["Si", "1b", "1/3", "2/3", 0.4125], ["Si", "1c", "2/3", "1/3", 0.9197], ["S", "1b", "1/3", "2/3", 0.776], ["S", "1c", "2/3", "1/3", 0.2832], ["S", "3d", 0.0822, 0.2404, 0.5038], ["S", "3d", 0.1136, 0.5884, 0.274], ["S", "3d", 0.2405, 0.1554, 0.0315], ["S", "3d", 0.5241, 0.1138, 0.7809]], "relaxed_in": "r²SCAN", "starting_structure": "a guess, made by putting other elements into another crystal's structure, and relaxing or resizing it with learned potentials"}, "values": {"sites": {"Ce1": {"Vzz_1e21_V_per_m2": null}, "Ce2": {"Vzz_1e21_V_per_m2": null}, "Ti": {"Vzz_1e21_V_per_m2": 5.02, "asymmetry": 0.0, "Vzz_axis": "along c", "isotope": "49Ti", "quadrupole_coupling_size_MHz": 30.0, "highest_NQR_line_MHz": 6.42}, "Si1": {"Vzz_1e21_V_per_m2": -0.81, "asymmetry": 0.0}, "Si2": {"Vzz_1e21_V_per_m2": -0.9, "asymmetry": 0.0}, "S1": {"Vzz_1e21_V_per_m2": 9.3, "asymmetry": 0.0, "isotope": "33S", "quadrupole_coupling_size_MHz": 15.6, "highest_NQR_line_MHz": 7.8}, "S2": {"Vzz_1e21_V_per_m2": 9.49, "asymmetry": 0.0, "isotope": "33S", "quadrupole_coupling_size_MHz": 15.9, "highest_NQR_line_MHz": 7.97}, "S3": {"Vzz_1e21_V_per_m2": 2.57, "asymmetry": 0.35, "isotope": "33S", "quadrupole_coupling_size_MHz": 4.31, "highest_NQR_line_MHz": 2.2}, "S4": {"Vzz_1e21_V_per_m2": 9.88, "asymmetry": 0.09, "isotope": "33S", "quadrupole_coupling_size_MHz": 16.6, "highest_NQR_line_MHz": 8.3}, "S5": {"Vzz_1e21_V_per_m2": 2.25, "asymmetry": 0.44, "isotope": "33S", "quadrupole_coupling_size_MHz": 3.78, "highest_NQR_line_MHz": 1.95}, "S6": {"Vzz_1e21_V_per_m2": 9.91, "asymmetry": 0.12, "isotope": "33S", "quadrupole_coupling_size_MHz": 16.6, "highest_NQR_line_MHz": 8.34}}}, "ground_state": {"method": "r²SCAN", "program": "dft", "energy_above_hull_meV_per_atom": 0, "magnetic_order": "ferromagnetic", "kind_of_order_is_decided_in_this_method": false}, "notes_on_the_results": {"notes": ["In 10²¹ V/m², Vzz comes out as +7.36 (asymmetry 0.92) at Ce1 and −8.83 (asymmetry 0.94) at Ce2. That isn't given as a value, since the f shell may be partly filled, and this calculation can't be relied on for which of its orbitals are filled.", "Where the asymmetry is near 1, Vzz's sign and axis say little.", "The remaining notes are on the crystal's structure and ground state.", "The magnetic order is undecided, since the lowest states are too close to rank with confidence."]}, "run_times": {"this_property": ["r²SCAN single point with electric field gradients, with its SCF unconverged (23 atoms, 112 k-points, spin-polarised): 22 min on 16 vCPUs (Intel Xeon).", "r²SCAN single point with electric field gradients (23 atoms, 112 k-points, spin-polarised): 30 min on 16 vCPUs (Intel Xeon).", "Together these used 14 vCPU-hours."]}}